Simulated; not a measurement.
{"formula": "Cs5LiAs2", "space_group": "P6_3/mmc", "property": "Bader charges", "method": {"name": "r²SCAN+rVV10, with Bader's analysis of the density", "program": "our DFT code", "known_error": "In our tests on over 100 crystals, our DFT code's and VASP's mean charges of an element differed by 0.01 e in the median, and by about 0.3 e at most, in perchlorates, where our DFT code's match a calculation with all the electrons."}, "notes": ["A Bader charge is not an oxidation state: in a salt it's usually smaller, and in an alloy it also counts how the atoms share the space.", "Our own script averages the atoms' charges, and gives any maximum of the density on a bond between two like atoms of a non-metal or metalloid to those atoms."], "caution": "The crystal's structure or ground state is in some doubt; see the notes after the results.", "values": {"mean_charges_e": {"Cs": 0.64, "Li": 0.84, "As": -2.02}, "mean_basin_volumes_Å3": {"Cs": 42.6, "Li": 4.6, "As": 58.9}}, "structure": {"cell": {"a": 6.248, "c": 20.104}, "sites": [["Cs", "2c", "1/3", "2/3", 0.25], ["Cs", "4e", 0, 0, 0.1382], ["Cs", "4f", "1/3", "2/3", 0.052], ["Li", "2d", "1/3", "2/3", 0.75], ["As", "4f", "1/3", "2/3", 0.6289]], "relaxed_in": "r²SCAN+rVV10", "starting_structure": "a calculated one, made by putting other elements into a structure from the Materials Project or the Crystallography Open Database and relaxing it with the learned potential PET-OMat"}, "ground_state": {"method": "r²SCAN+rVV10", "program": "our DFT code", "energy_above_hull_meV_per_atom": 10, "magnetic_order": "none"}, "notes_on_the_results": {"notes": ["The remaining notes are on the crystal's structure and ground state.", "In r²SCAN+rVV10, a gap as narrow as this crystal's is often half the real one, or less."]}, "run_times": {"this_property": ["Our DFT code, r²SCAN+rVV10 single point with Bader charges (16 atoms, 72 k-points): 50 s on 4 vCPUs (Intel Xeon)."]}}